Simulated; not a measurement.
{"formula": "CoNi2Ir3", "space_group": "C2/m", "property": "electric field gradients and quadrupole couplings", "method": {"name": "r²SCAN", "program": "our DFT code", "known_error": "These runs use our DFT code's usual PAW data, as the ground state did."}, "notes": ["The gradients are for atoms at rest. Vzz is the tensor's principal value of largest size. A coupling is the size of eQVzz/h, for the isotope's tabulated quadrupole moment Q (Stone, IAEA, INDC(NDS)-0833, 2021). A site's number counts its element's sites in the structure's order.", "Spin–orbit coupling is left out, which can move the gradients at and beside Ir. In our tests it moved some heavy elements' by next to nothing, and Bi's in Bi₂Se₃ by over half.", "The gradients are those of the magnetic state, whose order, uneven filling of the orbitals or slight distortion can give a site a gradient or an asymmetry that the structure's symmetry forbids. Where it makes a site's atoms differ, the largest is given. An NQR line leaves out the hyperfine field of that order, which would split it.", "The remaining notes are on the crystal's structure and ground state.", "r²SCAN puts the magnetic metals Cr, Fe and Co too low in energy beside many of their compounds, so one that has been made can seem unstable, most of all where that element is among its competing phases.", "r²SCAN can give a metal moments that are too large, or that the real one lacks, and can choose the wrong order."], "caution": "Some of these results are doubtful; see the notes after them.", "structure": {"cell": {"a": 11.37, "b": 2.648, "c": 5.189, "beta": 101.39}, "sites": [["Co", "2a", 0, 0, 0], ["Ni", "4i", 0.3348, 0, 0.6679], ["Ir", "2c", 0, 0, 0.5], ["Ir", "4i", 0.333, 0, 0.1663]], "relaxed_in": "r²SCAN", "starting_structure": "a calculated one from the Alexandria database"}, "values": {"sites": {"Co": {"Vzz_1e21_V_per_m2": -4.81, "asymmetry": 0.45, "isotope": "59Co", "quadrupole_coupling_size_MHz": 48.9, "highest_NQR_line_MHz": 10.3}, "Ni": {"Vzz_1e21_V_per_m2": 0.8, "asymmetry": 0.84, "isotope": "61Ni", "quadrupole_coupling_size_MHz": 3.12, "highest_NQR_line_MHz": 1.74}, "Ir1": {"Vzz_1e21_V_per_m2": 5.29, "asymmetry": 0.44, "Vzz_axis": "at 38° to its shortest bond (to Ni)", "isotope": "191Ir", "quadrupole_coupling_size_MHz": 104, "highest_NQR_line_MHz": 53.8}, "Ir2": {"Vzz_1e21_V_per_m2": 4.73, "asymmetry": 0.32, "Vzz_axis": "at 38° to its shortest bond (to Ni)", "isotope": "191Ir", "quadrupole_coupling_size_MHz": 93.3, "highest_NQR_line_MHz": 47.5}}}, "ground_state": {"method": "r²SCAN", "program": "our DFT code", "energy_above_hull_meV_per_atom": 34, "magnetic_order": "ferromagnetic"}, "notes_on_the_results": {"notes": ["By Löwdin's projections in our DFT code, Ir1's d orbitals hold 7.97 electrons, and dxy + dx²−y² − (dxz + dyz)/2 − dz² is −0.20, with z along the axis of Vzz; Ir2's d orbitals hold 7.97 electrons, and dxy + dx²−y² − (dxz + dyz)/2 − dz² is −0.22, with z along the axis of Vzz. These counts move charge from anions to cations, so they compare only between sites with like neighbours, and to about 0.03 electron. A positive imbalance makes Vzz more positive, but uneven p orbitals, which aren't counted, often outweigh it.", "The gradient at Ir1 and Ir2 is less sure than the known error says.", "The gradient at Ni is less sure than the known error says. In our repeats of gradients over 0.3 × 10²¹ V/m² that passed our other checks, our DFT code's and VASP's sizes differed by over a quarter at 17 of 48 sites of Ni, against 4% of the sites of most other elements.", "At Co and Ni, a coarser mesh of k-points may change the gradient by up to a quarter, or by 0.04 × 10²¹ V/m² where it is small.", "Where the asymmetry is near 1, Vzz's sign and axis say little."]}, "run_times": {"this_property": ["Our DFT code, r²SCAN single point with electric field gradients (6 atoms, 5,616 k-points, spin-polarised): 3.5 min on 16 vCPUs (Intel Xeon).", "Our DFT code, r²SCAN single point with electric field gradients on a coarser k-mesh as a check (6 atoms, 2,304 k-points, spin-polarised): 74 s on 16 vCPUs (Intel Xeon).", "Our DFT code, r²SCAN single point (6 atoms, 1,280 k-points, spin-polarised): 64 s on 16 vCPUs (AMD EPYC).", "Together these used 93 vCPU-minutes."]}}